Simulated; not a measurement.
{"film": "amorphous La₂Si₂O₇", "guest": "Tl", "charge": "+1", "method": "Plane-wave PAW DFT in our DFT code, at Γ, in fixed periodic cells with one added atom of the guest. Many starts were proposed by a learned potential, and r²SCAN found every structure here, with a cutoff of 330 eV, coarse grids and a held total spin. Energies are single points at those structures, with a free spin and the program's search for lower electronic states, in r²SCAN, r²SCAN+rVV10 and PBEsol at 570 eV, and in HSE06 and DD-PBE0 at 510 eV. (The cutoffs are smooth, and the program's warnings quote their upper ends, 10% higher.) Another method may prefer another site, spin or path than r²SCAN's. DD-PBE0 is PBE0 with 1/ε∞ of exact exchange, here 0.31. A full shell with a wide gap was tested for a magnetic state only in r²SCAN. There is no spin–orbit coupling, and no thermal or zero-point term. A cell's highest filled and lowest empty Kohn–Sham levels are given where they lie at the guest, shifted for its images, which can put them outside the gap.", "cells": "The film is modelled by 6 periodic cells, with no surface, which were chosen from 8 for a low energy, a wide gap and few dangling bonds. First the learned potential PET-MAD-S 1.6 quenched them from the melt at a median rate of about 70 K/ps, with springs to keep hot anions from pairing. r²SCAN, in an earlier build of our DFT code, then aged each by keeping whichever of over 100 local disturbances lowered it, and r²SCAN+rVV10 relaxed it to zero stress. This record uses 2 of them.", "check_against_measurements": "This film and charge haven't been checked. In the method's main check, which it missed, singly charged ions' barriers in SiO₂ and As₂Se₃ were about a quarter too low. Six looser comparisons were from 56% too low to 31% too high, and four disputed or doubtful measurements were missed by factors of 2 to 9.", "known_errors": "Cells' barriers scatter by a median 21% of their mean. A missed chain leaves a barrier too high, and a missed site too low. Searched twice as hard from another seed, 11 barriers under 2.8 eV moved by a mean of 7% (37% at worst). Higher ones are usually too high: 11 moved by a mean of 12% (39% at worst), mostly downwards. The RPA, at r²SCAN's structures, differed from 113 full shells' barriers by a mean of 4%, and VASP's r²SCAN from 14 barriers by 1%. In cells four times as large, 9 barriers at charge +1 moved by a mean of 1.4%, and 3 other saddles weren't found again. Real films have rarer and deeper traps, and other defects, than a few small cells do.", "film_alone": {"atoms_in_a_cell": {"La": 20, "O": 70, "Si": 20}, "density_g_per_cm3": 4.71, "r²SCAN_permittivity_at_Γ_as_a_median_of_three_cells": {"static": 13.55, "optical": 3.24}, "gap_at_Γ_eV": {"r²SCAN": 4.78, "r²SCAN+rVV10": 4.72, "PBEsol": 4.19, "HSE06": 6.01, "DD-PBE0": 7.32}}, "definitions": "A cell's barrier is the highest top on the lowest chain of hops found that takes the guest from its lowest site to a site at least 10 Å away, and counts from the lowest site. The search, in r²SCAN, pulled the guest from the low sites in many directions, ran elastic bands between some of them, converged the saddles that mattered, and relaxed to both sides of each. The other methods were run only at the first site and r²SCAN's one or two highest tops, so they can miss their own highest. It's that atom's own barrier, with no field and no other defect. The charge is the whole cell's, and the barrier has no correction for its images. The film's strain energy is that of its atoms as they stand, with the guest taken away, over the untouched film. Its lasting change compares the last site with the first, each emptied and relaxed. Two of the film's atoms count as bonded up to 0.33 Å over their covalent radii's sum, unless both are Si, Ge, B or P and they share two or more N, O or C neighbours. A bond is listed as broken or made only if their distance also changes by over 0.5 Å, and a metal's contacts with metals, Si or Ge aren't listed.", "this_charge's_mean_energy_over_the_stablest_at_mid-gap_eV": {"r²SCAN": 0.0, "HSE06": 0.0}, "mean_barrier_eV": {"r²SCAN": 2.36, "r²SCAN+rVV10": 2.38, "PBEsol": 2.05, "HSE06": 2.25, "DD-PBE0": 2.27}, "methods_spread_percent_of_r²SCAN's": 14, "methods_agree_on_the_cells'_order": true, "rates": {"about": "log₁₀ of the rate a second of such a move, from each method's mean barrier, with an assumed prefactor of 10¹³ a second, no field, and the film and the charge unchanged. An error of 0.2 eV is 1.5 powers of ten at 400 °C.", "100 °C": {"r²SCAN": -18.9, "r²SCAN+rVV10": -19.1, "PBEsol": -14.7, "HSE06": -17.4, "DD-PBE0": -17.7, "r²SCAN's_slowest_and_fastest_cells": [-22.6, -15.2]}, "400 °C": {"r²SCAN": -4.7, "r²SCAN+rVV10": -4.8, "PBEsol": -2.3, "HSE06": -3.8, "DD-PBE0": -4.0, "r²SCAN's_slowest_and_fastest_cells": [-6.7, -2.6]}}, "by_cell": {"cell 1": {"search": "4 paths that a learned potential proposed, 482 pulls and 13 bands met 132 sites and 53 converged saddles, in 18,651 force calls, of which the last 3,782 gained little or nothing. It had gone on from a lower site that was found after it first ended.", "barrier_eV": {"r²SCAN": 2.64, "r²SCAN+rVV10": 2.65, "PBEsol": 2.25, "HSE06": 2.55, "DD-PBE0": 2.6}, "r²SCAN": {"lowest_site": {"film's_bonds_changed": {"broken": {"La–O": 10}, "made": {"La–O": 12}}, "neighbours_Å": "O 2.39, O 2.48, O 2.53, La 3.32", "guest's_Bader_charge_e": 0.73, "cell's_moment_μB": 0, "highest_filled_level": {"over_the_film's_valence_edge_eV": 0.04, "share_on_the_guest": 0.32}, "lowest_empty_level": {"over_the_film's_valence_edge_eV": 4.35, "share_on_the_guest": 0.29}, "film's_strain_energy_eV": 0.64, "atoms_within_3.6_Å_of_the_guest_xyz": "O -0.96 -0.30 2.17; O 0.05 2.32 0.88; O 1.54 -1.66 1.14; O -0.59 -2.94 0.04; O -2.92 0.53 0.62; O -0.02 1.53 -2.77; Si -2.55 -0.42 1.97; O 1.37 -0.76 -2.85; Si 0.56 -2.99 1.18; O -2.66 -1.38 -1.29; La -0.60 -2.09 -2.51; O -2.49 1.27 -1.81; Si -3.27 0.08 -0.93; La 2.11 2.88 -0.40"}, "highest_top": {"distance_from_the_lowest_site_Å": 2.6, "film's_bonds_changed_since_then": {"broken": {"La–O": 20}, "made": {"La–O": 16}}, "neighbours_Å": "O 2.52, O 2.54, O 2.66, Si 2.83", "guest's_Bader_charge_e": 0.73, "cell's_moment_μB": 0, "film's_strain_energy_eV": 1.76, "atoms_within_3.6_Å_of_the_guest_xyz": "O -0.57 -0.72 -2.34; O -0.74 -2.41 -0.37; O -0.56 2.45 0.87; O 0.49 -1.92 1.96; O 0.56 2.29 -1.56; Si 0.78 2.72 -0.03; O 2.03 1.90 0.64; Si -0.87 -2.43 1.30; O -2.10 -1.39 1.65; Si -1.35 -2.13 -1.85; La 2.01 -0.29 2.63; O -3.00 1.11 -0.91"}, "hops": [{"top_eV": 0.95, "neighbours_at_the_top_Å": "O 2.47, O 2.49, O 2.52, La 3.33", "next_site_eV": 0.4, "neighbours_there_Å": "O 2.45, O 2.50, O 2.54, La 3.28", "guest_moves_Å": 0.1, "film's_largest_move_Å": 2.6, "lesser_sites_passed": 1}, {"top_eV": 1.92, "top_is": "the highest point of a pull or a band, as no saddle converged", "neighbours_at_the_top_Å": "O 2.45, O 2.49", "next_site_eV": 0.43, "neighbours_there_Å": "O 2.35, O 2.44, O 2.52, La 3.26", "guest_moves_Å": 0.1, "film's_largest_move_Å": 1.9, "lesser_sites_passed": 1}, {"top_eV": 2.64, "neighbours_at_the_top_Å": "O 2.52, O 2.54, O 2.66, Si 2.83", "next_site_eV": 2.04, "neighbours_there_Å": "O 2.50, O 2.52, O 2.62, O 2.69", "guest_moves_Å": 4.3, "film's_largest_move_Å": 1.9, "lesser_sites_passed": 3}, {"top_eV": 2.32, "neighbours_at_the_top_Å": "O 2.34, O 2.57, O 2.59, La 3.08", "next_site_eV": 1.66, "neighbours_there_Å": "O 2.34, O 2.65, La 3.11", "guest_moves_Å": 0.4, "film's_largest_move_Å": 1.7, "lesser_sites_passed": 2}, {"top_eV": 2.39, "neighbours_at_the_top_Å": "O 2.38, O 2.49, O 2.62, La 3.11", "next_site_eV": 1.74, "neighbours_there_Å": "O 2.33, O 2.53, O 2.64, La 3.04, La 3.21", "guest_moves_Å": 4.2, "film's_largest_move_Å": 0.9, "lesser_sites_passed": 2}, {"top_eV": 2.57, "neighbours_at_the_top_Å": "O 2.52, O 2.52, O 2.66, La 3.23", "next_site_eV": 0.56, "neighbours_there_Å": "O 2.41, O 2.56, La 3.32", "guest_moves_Å": 5.7, "film's_largest_move_Å": 0.5}], "film's_bonds_changed_at_the_end": {"broken": {"La–O": 11}, "made": {"La–O": 12, "Si–O": 1}}, "lasting_change_in_the_film_eV": -0.06}}, "cell 2": {"search": "247 pulls and 13 bands met 72 sites and 13 converged saddles, in 8,260 force calls, of which the last 3,897 gained little or nothing.", "barrier_eV": {"r²SCAN": 2.09, "r²SCAN+rVV10": 2.11, "PBEsol": 1.85, "HSE06": 1.96, "DD-PBE0": 1.95}, "r²SCAN": {"lowest_site": {"film's_bonds_changed": {"broken": {"La–O": 2, "Si–O": 1}, "made": {"La–O": 3, "Si–O": 1}}, "neighbours_Å": "O 2.53, La 3.44, La 3.51", "guest's_Bader_charge_e": 0.75, "cell's_moment_μB": 0, "film's_strain_energy_eV": 0.3, "atoms_within_3.6_Å_of_the_guest_xyz": "O 0.23 -0.87 -2.36; O 2.31 -1.47 0.36; O -2.45 0.46 -1.20; O -0.53 2.10 -1.89; O -2.26 -1.76 0.28; O -0.19 1.07 2.77; O 1.87 1.98 1.59; O 2.91 0.77 -0.96; Si -2.11 1.99 -1.68; O -0.22 -1.44 3.02; Si 0.47 2.46 2.23; O -0.50 3.18 1.07; Si -3.19 -0.94 -0.75; La 2.08 -0.39 2.71; Si 3.36 -0.73 -0.58; La -2.39 -0.30 2.55; La 1.58 1.23 -2.98"}, "highest_top": {"distance_from_the_lowest_site_Å": 7.0, "film's_bonds_changed_since_then": {"broken": {"La–O": 4}, "made": {"La–O": 1}}, "neighbours_Å": "O 2.40, O 2.56, O 2.56, La 2.99", "guest's_Bader_charge_e": 0.77, "cell's_moment_μB": 0, "lowest_empty_level": {"over_the_film's_valence_edge_eV": 4.02, "share_on_the_guest": 0.3}, "film's_strain_energy_eV": 1.39, "atoms_within_3.6_Å_of_the_guest_xyz": "O 1.80 0.15 -1.57; O 2.03 1.37 0.74; O -1.65 -1.95 0.27; O 0.41 -2.47 -1.43; O -0.06 2.90 0.09; Si 2.86 0.47 -0.32; La -2.84 0.19 0.94; Si -1.18 -2.59 -1.16; Si 1.37 2.88 0.83; O 3.15 -1.04 0.16; O -0.11 1.35 -3.05; O -2.49 2.22 -0.62; Si 1.34 0.71 -3.06; O 0.14 0.52 3.39; O -2.01 -1.66 -2.27; Si -1.70 3.11 0.49; O 0.20 -2.08 2.90; O -1.94 2.34 1.92"}, "hops": [{"top_eV": 1.44, "top_is": "the highest point of a pull or a band, as no saddle converged", "neighbours_at_the_top_Å": "O 2.34, O 2.37, O 2.63, La 3.21", "next_site_eV": 0.65, "neighbours_there_Å": "O 2.42, O 2.45, O 2.55, La 3.19, La 3.28", "guest_moves_Å": 3.1, "film's_largest_move_Å": 1.1}, {"top_eV": 1.34, "neighbours_at_the_top_Å": "O 2.43, O 2.47, O 2.57", "next_site_eV": 1.03, "neighbours_there_Å": "O 2.40, O 2.48, O 2.50, La 3.12", "guest_moves_Å": 2.2, "film's_largest_move_Å": 1.2}, {"top_eV": 2.09, "neighbours_at_the_top_Å": "O 2.40, O 2.56, O 2.56, La 2.99", "next_site_eV": 1.48, "neighbours_there_Å": "O 2.43, O 2.52, O 2.67, La 3.25", "guest_moves_Å": 3.3, "film's_largest_move_Å": 1.2, "lesser_sites_passed": 2}, {"top_eV": 1.68, "neighbours_at_the_top_Å": "O 2.44, O 2.60, O 2.62, La 3.09", "next_site_eV": 1.51, "neighbours_there_Å": "O 2.39, O 2.53, O 2.60, La 3.12", "guest_moves_Å": 1.3, "film's_largest_move_Å": 1.2, "lesser_sites_passed": 1}, {"top_eV": 2.09, "neighbours_at_the_top_Å": "O 2.20, O 2.48, La 2.96", "next_site_eV": 1.11, "neighbours_there_Å": "O 2.20, O 2.65, La 3.29, La 3.41", "guest_moves_Å": 3.7, "film's_largest_move_Å": 1.3}], "film's_bonds_changed_at_the_end": {"broken": {"La–O": 2}, "made": {"La–O": 1}}, "lasting_change_in_the_film_eV": 0.0}}}, "run_times": ["further relaxations at one charge, in r²SCAN at the searches' cutoff, in our DFT code, 2 runs (111 atoms): 68 to 95 s each on one H100.", "a stretch of the search for hops, in r²SCAN at the searches' cutoff, in our DFT code, 4 runs (111 atoms): 380 to 1,043 s each on one H100.", "relaxations of the film with the guest taken out, in r²SCAN at the searches' cutoff, in our DFT code, 3 runs (110 atoms): 298 to 581 s each on 4 vCPUs (AMD EPYC 9755).", "single points in r²SCAN, with the search for lower states, in our DFT code, 9 runs (110 to 111 atoms): 79 to 544 s each on 8 vCPUs (AMD EPYC 9755).", "searches for saddles and their ends with a learned potential, and not DFT, 2 runs (111 atoms): 349 to 369 s each on one shared H100.", "saddles from proposed paths, in r²SCAN at the searches' cutoff, in our DFT code (111 atoms): 118 s on one H100.", "single points in r²SCAN, then r²SCAN+rVV10, then PBEsol, with the search for lower states, in our DFT code, 6 runs (111 atoms): 116 to 191 s each on 8 vCPUs (AMD EPYC 9755).", "single points in HSE06, then DD-PBE0, with the search for lower states, in our DFT code, 6 runs (111 atoms): 16 to 30 s each on one H100."]}